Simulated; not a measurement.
{"formula": "K3FeAs2O6", "space_group": "P-3m1", "property": "relaxed structure and formation energy", "method": {"name": "r²SCAN+U (U = 2.5 eV on Fe)", "program": "dft", "known_error": "On oxides and halides with a U in our tests, it missed measured formation enthalpies by 0.03 eV per atom and volumes by 1% on average. Its competing phases and elements may have used any of our builds. Put on one zero, their energies agreed within 0.13 meV per atom in nine of ten, but about one magnetic run in fifty ended in another state."}, "notes": ["A learned potential took the relaxation's first steps, and DFT finished it. No distortion of lower symmetry was looked for, except any that an order of spins or orbitals brings, so the crystal may be unstable against one.", "The hull is built from a list of measured and predicted phases of these elements, in the same method. Most of those were relaxed by a learned potential and then loosely by DFT, which in a few left the potential's cell as it was.", "The energies of the metals with a U, and of O₂, F₂ and Cl₂, each have a shift that is fitted to measured formation enthalpies.", "A label such as K1 counts that element's sites, in the structure's order.", "The formation energy is relative to bcc K, Fe's fitted energy, black As (not its usual form) and O₂'s fitted energy.", "Our list of phases has no other structure of this formula, so none was compared.", "Its gap is called direct or indirect in the zone of the magnetic cell, which is twice as large as the crystal's primitive cell and folds its bands.", "In our tests on oxides, the gap in r²SCAN with a U missed measured ones by 0.5 eV on average, and was about as often too wide as too narrow.", "r²SCAN+U can choose the wrong magnetic order, or give one to a crystal that really has none."], "structure": {"cell": {"a": 5.609, "c": 6.875}, "sites": [["K", "1a", 0, 0, 0], ["K", "2d", "1/3", "2/3", 0.3324], ["Fe", "1b", 0, 0, 0.5], ["As", "2d", "1/3", "2/3", 0.7884], ["O", "6i", 0.1702, 0.8298, 0.6772]], "relaxed_in": "r²SCAN+U (U = 2.5 eV on Fe)", "before_relaxation": {"source": "a calculated one from the Alexandria database", "space_group": "P-3m1", "cell": {"a": 5.704, "c": 6.995}, "sites": [["K", "1a", 0, 0, 0], ["K", "2d", "1/3", "2/3", 0.3322], ["Fe", "1b", 0, 0, 0.5], ["As", "2d", "1/3", "2/3", 0.7861], ["O", "6i", 0.169, 0.831, 0.6772]]}}, "values": {"formation_energy_eV_per_atom": -1.738, "energy_above_hull_meV_per_atom": 32, "band_gap_eV": 1.8, "gap_is_direct": false, "least_direct_gap_eV": 1.83, "density_g_per_cm3": 3.71, "volume_Å3_per_atom": 15.61, "magnetic_order": "antiferromagnetic", "kind_of_order_is_decided_in_this_method": true, "net_moment_μB_per_formula_unit": 0.0, "dimensions_of_bonding": 3, "is_polar": false, "nearest_neighbours_Å": {"As–O": 1.76, "Fe–O": 2.05, "K–O": 2.77}, "neighbours": {"K1": "6 O at 2.77 Å", "K2": "9 O (6 at 2.81 and 3 at 2.85 Å), 5 As (1 at 3.14, 3 at 3.34 and 1 at 3.74 Å) and 3 Fe at 3.44 Å", "Fe": "6 O at 2.05 Å [FeO₆ octahedron]", "As": "3 O at 1.76 Å and 8 K at 3.14 to 3.74 Å", "O": "1 As at 1.76 Å, 1 Fe at 2.05 Å (As–O–Fe 169°) and 4 K (1 at 2.77, 2 at 2.81 and 1 at 2.85 Å)"}, "shortest_distances_of_other_pairs_Å": {"K–K": 3.96}, "lowest_mixture_of_other_formulas": [{"formula": "K3AsO4", "space_group": "Pnma", "share_of_atoms": 0.431, "formation_energy_eV_per_atom": -1.954, "structure_is_by_analogy": true}, {"formula": "KAsO2", "space_group": "Pbcm", "share_of_atoms": 0.347, "formation_energy_eV_per_atom": -1.743, "structure_is_from": "the Materials Project"}, {"formula": "Fe3O4", "space_group": "Imma", "share_of_atoms": 0.194, "formation_energy_eV_per_atom": -1.65, "structure_is_from": "the Materials Project"}, {"formula": "KAs15", "space_group": "P-1", "share_of_atoms": 0.028, "formation_energy_eV_per_atom": -0.112, "structure_is_by_analogy": true}], "energy_above_that_mixture_meV_per_atom": 32}, "notes_on_the_results": {"notes": ["Through its 6 O, Fe shares corners with 6 As. Through its 3 O, As shares corners with 3 Fe. That count leaves out K.", "The relaxed crystal is itself among the listed phases, one from Alexandria.", "Occupations of the d shells' natural orbitals, out of 1 for each spin, with U = 2.5 eV on Fe: Fe, majority 1.00 × 3, 0.99 × 2 and minority 0.24 × 2, 0.10 × 3."]}, "run_times": {"relaxation_and_ground_state": ["The learned potential PET-OMat, first guess at the structure, which DFT may not use (12 atoms): 16 s on 4 vCPUs (AMD EPYC).", "r²SCAN+U single point, 3 runs (12 atoms, spin-polarised): from 7 s (4×4×4 k-mesh) to 14 s (288 k-points) on 4 vCPUs, summing to 30 s.", "r²SCAN+U relaxation (12 atoms, 4×4×4 k-mesh, spin-polarised, 6 steps): 17 s on 4 vCPUs (AMD EPYC).", "r²SCAN+U single point, 3 runs (light settings): from 14 s (12 atoms, 4×4×4 k-mesh) to 28 s (24 atoms, 32 k-points, spin-polarised) on 4 vCPUs (Intel Xeon), summing to 58 s.", "r²SCAN+U single point, 3 runs (24 atoms, spin-polarised): from 10 s (32 k-points, light settings) to 46 s (144 k-points) on 16 vCPUs (Intel Xeon), summing to 75 s.", "r²SCAN+U single point with band energies (24 atoms, 144 k-points, bands at 68 k-points, spin-polarised): 37 s on 16 vCPUs (AMD EPYC).", "r²SCAN+U single point with band energies (24 atoms, 144 k-points, bands at 21 k-points, spin-polarised): 51 s on 4 vCPUs (AMD EPYC 9R45).", "Together these used 41 vCPU-minutes."]}}